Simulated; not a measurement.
{"formula": "NaNiPuSe3", "space_group": "Cmcm", "property": "altermagnetism and spin splitting", "method": {"name": "r²SCAN", "program": "dft", "known_error": "Its classing of a given order agreed with a second analysis for all 137 antiferromagnets in our tests, so it is as sure as the calculated order and structure."}, "notes": ["These values belong to the calculated collinear order, which may well not be the real one, and another order would have others.", "In the calculated order, spins are opposed in all of the Ni–Pu pairs at 3.40 Å and in none of the Ni–Ni pairs at 4.12 Å. The real crystal's pattern can be another.", "The values leave out spin–orbit coupling.", "The remaining notes are on the crystal's structure and ground state.", "A partly filled 5f shell has several states in r²SCAN, and a calculation can end in one that is up to 0.1 eV per atom above the lowest, with another gap and another ranking of the magnetic orders.", "The moments on plutonium are the spins alone, without the orbital moment, which opposes the spin and is usually as large or larger. The real moments on plutonium, and their order, may be quite different, or they may vanish. With five 5f electrons plutonium's real moment is about 1 μB at most, and with six it is zero, so a larger spin here doesn't mean a larger real moment.", "r²SCAN puts the filled 5f levels of plutonium too high and the empty ones too low, which can close a gap.", "Without a U, r²SCAN can turn an insulating sulfide or selenide with moments into a metal, as r²SCAN did GaV₄S₈ in our tests, though most such metals had no gap in HSE06 either.", "r²SCAN can give a metal moments that are too large, or that the real one lacks, and can choose the wrong order."], "caution": "The crystal's structure or ground state is in some doubt; see the notes after the results.", "values": {"is_altermagnet": false, "largest_spin_moment_within_a_sphere_μB": 4.48, "best_other_order_less_best_altermagnet_meV_per_magnetic_atom": -53}, "structure": {"cell": {"a": 4.116, "b": 13.167, "c": 10.775}, "sites": [["Na", "4c", 0, 0.2432, 0.25], ["Ni", "4c", 0, 0.5195, 0.25], ["Pu", "4a", 0, 0, 0], ["Se", "4c", 0, 0.9228, 0.25], ["Se", "8f", 0, 0.3658, 0.5783]], "relaxed_in": "r²SCAN", "starting_structure": "a calculated one from the Alexandria database"}, "ground_state": {"method": "r²SCAN", "program": "dft", "energy_above_hull_meV_per_atom": 72, "magnetic_order": "antiferromagnetic", "kind_of_order_is_decided_in_this_method": false}, "notes_on_the_results": {"notes": ["It isn't an altermagnet, since a translation takes one spin's atoms to the other's, which makes the two spins' bands the same at every k-point. Of the orders that were searched, the best altermagnet lies 53 meV per Ni or Pu atom higher. That compares the best order of each sort on the structure and k-points of the search's rougher runs, and so leaves out what each gains by relaxing.", "The remaining notes are on the crystal's structure and ground state.", "The magnetic order is undecided, since the lowest states are too close to rank with confidence."]}}